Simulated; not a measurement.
{"formula": "K2RuCl6", "space_group": "C2/m", "property": "electric field gradients and quadrupole couplings", "method": {"name": "r²SCAN+rVV10", "program": "dft", "known_error": "In our tests on 74 crystals, none a known magnet or with a U, 83 quadrupole couplings lay typically 10% from the measured ones, but small ones can be far off, and in four salts with nearly degenerate d orbitals Fe's Mössbauer splittings were mostly 1.6 to 3 times too large."}, "notes": ["The gradients are for atoms at rest. Vzz is the tensor's principal value of largest size. A coupling is the size of eQVzz/h, for the isotope's tabulated quadrupole moment Q (Stone, IAEA, INDC(NDS)-0833, 2021). A site's number counts its element's sites in the structure's order.", "The gradients are those of the magnetic state, whose order, uneven filling of the orbitals or slight distortion can give a site a gradient or an asymmetry that the structure's symmetry forbids. Where it makes a site's atoms differ, the largest is given. An NQR line leaves out the hyperfine field of that order, which would split it.", "The remaining notes are on the crystal's structure and ground state.", "Without a U, the gap in r²SCAN+rVV10 of a compound with moments on an open d shell can be several times too narrow.", "r²SCAN+rVV10 can choose the wrong magnetic order, or give one to a crystal that really has none."], "caution": "The crystal's structure or ground state is in some doubt; see the notes after the results.", "values": {"sites": {"K1": {"Vzz_1e21_V_per_m2": 0.26, "asymmetry": 0.5, "isotope": "39K", "quadrupole_coupling_size_MHz": 0.373, "highest_NQR_line_MHz": 0.194}, "K2": {"Vzz_1e21_V_per_m2": 0.23, "asymmetry": 0.25, "isotope": "39K", "quadrupole_coupling_size_MHz": 0.331, "highest_NQR_line_MHz": 0.167}, "Ru": {"Vzz_1e21_V_per_m2": 19.7, "asymmetry": 0.11, "isotope": "101Ru", "quadrupole_coupling_size_MHz": 220, "highest_NQR_line_MHz": 65.7}, "Cl1": {"Vzz_1e21_V_per_m2": 15.8, "asymmetry": 0.04, "Vzz_axis": "towards a neighbouring Ru", "isotope": "35Cl", "quadrupole_coupling_size_MHz": 31.2, "highest_NQR_line_MHz": 15.6}, "Cl2": {"Vzz_1e21_V_per_m2": 15.6, "asymmetry": 0.04, "Vzz_axis": "towards a neighbouring Ru", "isotope": "35Cl", "quadrupole_coupling_size_MHz": 30.8, "highest_NQR_line_MHz": 15.4}, "Cl3": {"Vzz_1e21_V_per_m2": 17.1, "asymmetry": 0.23, "Vzz_axis": "towards a neighbouring Ru", "isotope": "35Cl", "quadrupole_coupling_size_MHz": 33.8, "highest_NQR_line_MHz": 17.1}, "Cl4": {"Vzz_1e21_V_per_m2": 17.0, "asymmetry": 0.25, "Vzz_axis": "towards a neighbouring Ru", "isotope": "35Cl", "quadrupole_coupling_size_MHz": 33.6, "highest_NQR_line_MHz": 17.0}}}, "structure": {"cell": {"a": 11.552, "b": 6.974, "c": 11.492, "beta": 104.25}, "sites": [["K", "4i", 0.1192, 0, 0.3707], ["K", "4i", 0.3785, 0, 0.1277], ["Ru", "4i", 0.2512, 0, 0.7492], ["Cl", "4i", 0.1099, 0, 0.8598], ["Cl", "4i", 0.3929, 0, 0.6398], ["Cl", "8j", 0.1411, 0.2623, 0.1239], ["Cl", "8j", 0.1429, 0.2375, 0.623]], "relaxed_in": "r²SCAN+rVV10", "starting_structure": "a calculated one from the Materials Project"}, "ground_state": {"method": "r²SCAN+rVV10", "program": "dft", "energy_above_hull_meV_per_atom": 0, "magnetic_order": "antiferromagnetic"}, "notes_on_the_results": {"notes": ["By Löwdin's projections, Cl1's p orbital along the axis of Vzz holds 1.62 electrons, and the two across it 1.89 each on average; Cl3's p orbital along the axis of Vzz holds 1.62 electrons, and the two across it 1.93 each on average; Cl4's p orbital along the axis of Vzz holds 1.62 electrons, and the two across it 1.93 each on average. These counts move charge from anions to cations, so they compare only between sites with like neighbours, and to about 0.03 electron. In our tests such counts followed large changes of a gradient, but not always those of about 10%.", "The remaining notes are on the crystal's structure and ground state.", "The crystal's relaxation began in space group Fm-3m with 9 atoms in the primitive cell, and didn't keep that symmetry.", "The ground state leaves out spin–orbit coupling, which is strong on Ru, and can change or remove the moments, and with them the order and any gap."]}, "run_times": {"this_property": ["r²SCAN+rVV10 single point with electric field gradients (36 atoms, 64 k-points, spin-polarised): 8.7 min on 16 vCPUs (AMD EPYC).", "r²SCAN+rVV10 single point (36 atoms, 64 k-points, spin-polarised): 7.8 min on 16 vCPUs (AMD EPYC).", "Together these used 4.4 vCPU-hours."]}}